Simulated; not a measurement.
{"formula": "TlInPaCl6", "space_group": "P-31c", "property": "refractive index and optical absorption", "method": {"name": "r²SCAN+rVV10 by independent particles, moved to HSE06's gap, without excitons, local fields, phonons or spin–orbit coupling", "program": "dft", "known_error": "We have no test on magnets, and in our tests on 54 other crystals with direct gaps over 1.2 eV, it missed the refractive index measured below the gap by 3% on average."}, "notes": ["Spin–orbit coupling, which is left out, splits a partly filled f shell, and may change the gap and this spectrum markedly.", "The onsets share the error of HSE06's gap. We have no test on such magnets, and in our tests on four magnetic dioxides of actinides HSE06 missed the measured gap by 0.3 eV on average.", "The remaining notes are on the crystal's structure and ground state.", "Few compounds of Pa have been made, so a missing competing phase is likelier than usual.", "A partly filled 5f shell has several states in r²SCAN, and a calculation can end in one that is up to 0.1 eV per atom above the lowest, with another gap and another ranking of the magnetic orders.", "r²SCAN puts the filled 5f levels of protactinium too high and the empty ones too low, so the real gap may be much wider than r²SCAN's, as it was by 1.5 to 2 eV in our tests of three dioxides.", "With spin–orbit coupling a gap in r²SCAN+rVV10 is usually too narrow, so it needn't be nearer the real one than the gap without.", "r²SCAN+rVV10 can choose the wrong magnetic order, or give one to a crystal that really has none."], "caution": "Some of these results are doubtful; see the notes after them.", "values": {"refractive_index_at_long_wavelengths": 1.78, "electronic_permittivity": 3.17, "refractive_index_at_589_nm": 1.81, "refractive_index_at_589_nm_by_polarisation": {"across c": 1.83, "along c": 1.77}, "birefringence_at_long_wavelengths": 0.063, "birefringence_at_589_nm": 0.068, "abbe_number": 34, "onset_of_direct_absorption_at_1_per_μm_eV": 4.69, "onset_above_band_gap_eV": 1.31, "onset_of_direct_absorption_at_10_per_μm_eV": 5.58, "direct_absorption_at_589_nm_per_μm": 0, "efficiency_of_an_ideal_solar_cell_0.5_μm_thick_by_direct_absorption_percent": 0.2}, "structure": {"cell": {"a": 7.775, "c": 11.642}, "sites": [["Tl", "2b", 0, 0, 0], ["In", "2c", "1/3", "2/3", 0.25], ["Pa", "2d", "2/3", "1/3", 0.25], ["Cl", "12i", 0.0477, 0.3852, 0.6234]], "relaxed_in": "r²SCAN+rVV10", "starting_structure": "a calculated one from the Alexandria database"}, "ground_state": {"method": "r²SCAN+rVV10", "program": "dft", "energy_above_hull_meV_per_atom": 36, "magnetic_order": "ferromagnetic", "kind_of_order_is_decided_in_this_method": false}, "notes_on_the_results": {"notes": ["Every transition is moved up by 2.09 eV, which makes the least direct gap 3.39 eV, as in HSE06. That is also its band gap, to within 0.02 eV.", "The transition across r²SCAN+rVV10's least direct gap, at M, is forbidden or nearly so: its Kane energy 2|p|²/m is under 0.01 eV. No transition at that point up to 3.0 eV higher has a mean Kane energy of 1 eV.", "Direct absorption that is under 1 per μm, but can still matter in a thick piece, begins at the least direct gap of 3.39 eV.", "The polarisations' onsets lie close together: their spread, from where one reaches 1 per μm to where all do, is 0.04 eV.", "Up to 10 eV, the mean ε₂, smoothed by 0.1 eV, has peaks of 0.44 at 5.6 eV, 4.4 at 6.7 eV and 6.0 at 8.7 eV.", "The shift exceeds the gap that it corrects, so the strength of the absorption near the edge is uncertain. Where that absorption is strong, the index is uncertain too, even at long wavelengths. In a magnet one shift for all transitions is crude, and those within an ion's own shell, which colour many such crystals, are missing. With Tl and Pa, spin–orbit coupling could lower the edge by anything from almost nothing to about 1.2 eV, and no value from this spectrum is corrected for that. If p, d or f levels of Tl and Pa form a band edge, spin–orbit coupling mixes them, which can brighten a weak or forbidden transition, though not one that parity forbids. r²SCAN+rVV10 misplaces the f levels of Pa, so the transitions from or to them are unreliable.", "The remaining notes are on the crystal's structure and ground state.", "The ground state's moments on protactinium are the spins alone, without the orbital moments that spin–orbit coupling brings. The real moments on protactinium, and their order, may be quite different, or they may vanish.", "The magnetic order is undecided, since the lowest states are too close to rank with confidence. The spins lie 7.4 Å or more apart and hardly couple, so they would be paramagnetic at all but the lowest temperatures."]}, "run_times": {"this_property": ["HSE06 single point with band energies, 2 runs (18 atoms, 18 k-points, spin-polarised): 3.2 min (bands at 1 k-point) and 6.0 min (bands at 2 k-points) on 16 vCPUs (Intel Xeon).", "HSE06 single point with band energies (18 atoms, 18 k-points, bands at 2 k-points, spin-polarised): 2.4 min on 32 vCPUs (AMD EPYC).", "PBEsol+U single point, 2 runs (18 atoms, 2×2×2 k-mesh, spin-polarised): 24 to 28 s each on 4 vCPUs (Intel Xeon).", "PBEsol+U search for the lowest filling of the orbitals (18 atoms, 2×2×2 k-mesh, spin-polarised, light settings): 13 s on 4 vCPUs (Intel Xeon).", "r²SCAN+rVV10 single point with independent-particle optics, 2 runs (18 atoms, 81 k-points, spin-polarised): 55 s (1 k-point for the optics, 54 empty bands) and 16 min (129 empty bands, k·p interpolation between the k-points) on 16 vCPUs (Intel Xeon).", "Together these used 8.2 vCPU-hours."]}}